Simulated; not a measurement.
{"title": "Diffusion of Ni through Mo, by vacancies", "series": ["Guests in Mo, on the host's site", "Ni in elemental metals, on the host's site"], "method": "Plane-wave PAW DFT in our DFT code, in a neutral periodic cell of the ideal crystal, of fixed size, at 0 K, with no zero-point energy or spin–orbit coupling. The learned potential PET-OMat-S 1.0 proposed starting structures, and gives none of the values. r²SCAN relaxed them with quicker settings: a 2×2×2 k-mesh, a smearing of 0.2 eV, coarser grids, larger cores for a host's late metals, and plane waves that fade out around 390 eV. r²SCAN's energies are single points at those structures, on a 5×5×5 mesh (interpolated from a coarser one) with that cutoff at 510 eV and a search for lower electronic and magnetic states, and are extrapolated from a smearing of 0.1 eV to none. PBEsol, RPBE and optB86b-vdW gave single points on the coarse mesh, with spin only where r²SCAN has moments and with those structures stretched to each one's own lattice, and take r²SCAN's correction for the mesh.", "search": "The potential found 4 forms and tried 20 paths between them. r²SCAN then made 5 relaxations, screened the saddles that could matter by single points, and made 3 climbing-image elastic bands, from bent starts. No saddle's vibrations were calculated. The search allows one vacancy, within 5.0 Å of the guest, and at most one host atom on a wrong site, so it leaves out clusters of vacancies. This is diffusion through the perfect lattice, while in a real film grain boundaries are often much faster.", "definitions": "The migration barrier is the highest saddle of the lowest path found on which the guest can travel without end, over the defect's lowest form. The pair has to travel as a whole, so the vacancy must also get round the guest, or leave it and come back. A binding energy is positive where the two attract. The activation energies are the highest saddle over the lone guest on its site, with and without the cost of making the vacancy, and hold at low temperature while few guests are paired. But where a vacancy costs less than the binding energy, most guests on these sites are paired in equilibrium, so the one with equilibrium vacancies counts from the pair, and equals the migration barrier. Clusters aren't allowed for. A guest that prefers another sort of site has to pay that difference too. A removed host atom joins the host. A relaxation volume is by how much the defect would swell a free crystal, and directions are on the conventional cell's three axes.", "known_errors": "Against measurements, the main method's activation energies were 7% off on average (0.23 eV, and at worst 32% too low, for Pt in Pt) for self-diffusion in 9 metals, and 6% off on average (0.22 eV, and at worst 17% too high, for Al in Zr) for 14 solutes in Ni, W, Ti and Zr. Differences between guests in one host were off by 0.28 eV, which is 74% of their mean size, and 10 of the 11 over 0.3 eV had the right sign. That misses our mark for the differences. The barrier wasn't checked apart from the other terms. In tests, a final mesh 1.6 times as dense moved 9 barriers by 0.01 eV on average (0.4% of their size, and 0.03 eV at most), and 21 vacancies' formation energies by 0.03 eV on average (1.4% of their size, and 0.13 eV at most). Cells of twice the size moved 14 barriers by 0.09 eV on average (3.0% of their size, and 0.39 eV at most), and 12 vacancies' formation energies by 0.07 eV on average (2.3% of their size, and 0.29 eV at most). VASP in our DFT code's place moved 7 barriers by 0.01 eV on average (0.3% of their size, and 0.02 eV at most), and 4 vacancies' formation energies by 0.01 eV on average (0.3% of their size, and 0.02 eV at most). The search can miss a lower path or form. Of 53 routes that a test searched again, twice as hard and with other potentials, 4 ended with a saddle or a resting form over 0.1 eV lower, and 2 with one that much higher, by up to 23% of the barrier. Binding energies are less sure in proportion. The denser mesh moved 7 of them by 0.03 eV on average (9% of their size, and 0.06 eV at most), and the larger cells moved 10 by 0.04 eV (10%, and 0.14 eV at most).", "host": {"name": "Mo", "structure": "body-centred cubic", "space_group": "Im-3m (229)", "r²SCAN lattice constants, Å": [3.151, 3.151, 3.151], "r²SCAN bulk modulus, GPa": 273, "supercell": "108 sites, at least 13.37 Å from their images"}, "values": {"migration barrier, eV": {"r²SCAN": 1.23, "PBEsol": 1.07, "RPBE": 1.08, "optB86b-vdW": 1.04}, "vacancy's formation energy, eV": {"r²SCAN": 3.11, "PBEsol": 2.98, "RPBE": 2.79, "optB86b-vdW": 2.9}, "activation energy with equilibrium vacancies, eV": {"r²SCAN": 4.04, "PBEsol": 3.81, "RPBE": 3.6, "optB86b-vdW": 3.7}, "binding energy of the lowest pair, eV": {"r²SCAN": 0.3, "PBEsol": 0.24, "RPBE": 0.27, "optB86b-vdW": 0.24}, "activation energy at a fixed concentration of vacancies, eV": {"r²SCAN": 0.93, "PBEsol": 0.83, "RPBE": 0.81, "optB86b-vdW": 0.8}, "r²SCAN binding energy of a pair 4.46 Å apart, partly with the quicker settings, eV": 0.02, "the path's highest hop that moves the guest": {"in which": "the guest moves 2.77 Å", "its top over the lowest pair, eV": {"r²SCAN": 0.76, "PBEsol": 0.63, "RPBE": 0.59, "optB86b-vdW": 0.59}}, "directions": "That barrier is for travel in all three dimensions.", "agreement": "r²SCAN, PBEsol, RPBE and optB86b-vdW put the migration barrier from 1.04 to 1.23 eV, a spread of 15% of r²SCAN's value."}, "rates": {"about": "Each is log₁₀ of a rate in s⁻¹, as ν exp(−E/kT) with that functional's energy. ν is 3 THz, the frequency in a sine-shaped well of the limiting hop's r²SCAN height, length and mass. That leaves out the entropy and the number of equivalent hops, which can add two or more decades, and an error of 0.1 eV is 0.75 decades at 400 °C.", "one pair's passages over the highest saddle": {"100 °C": {"r²SCAN": -4.2, "PBEsol": -2.0, "RPBE": -2.2, "optB86b-vdW": -1.5}, "400 °C": {"r²SCAN": 3.2, "PBEsol": 4.4, "RPBE": 4.4, "optB86b-vdW": 4.7}, "800 °C": {"r²SCAN": 6.7, "PBEsol": 7.4, "RPBE": 7.4, "optB86b-vdW": 7.6}}, "one guest atom's, with equilibrium vacancies": {"100 °C": {"r²SCAN": -42.1, "PBEsol": -39.0, "RPBE": -36.2, "optB86b-vdW": -37.5}, "400 °C": {"r²SCAN": -17.8, "PBEsol": -16.1, "RPBE": -14.5, "optB86b-vdW": -15.2}, "800 °C": {"r²SCAN": -6.5, "PBEsol": -5.4, "RPBE": -4.5, "optB86b-vdW": -4.9}}}, "the lowest form, in r²SCAN": {"form": "The guest is on a site of Mo, 0.02 Å from its centre. Empty site: Mo (2.7 Å from the guest).", "guest's nearest atoms' distances, Å": {"Mo": [2.71, 2.71, 2.71, 2.71, 2.73, 2.73, 2.74, 3.08, 3.08, 3.08, 3.09, 3.09, 3.09]}, "guest's Bader charge, e": -0.48, "guest's Bader volume, Å³": 14.4, "guest's moment, μB": 0.0, "relaxation volume, Å³": -10.3, "atoms around the guest (x y z from it, Å)": "Mo -1.55 -1.59 -1.55; Mo -1.56 1.57 -1.56; Mo -1.55 1.55 1.60; Mo 1.59 1.55 -1.55; Mo 1.59 -1.59 -1.54; Mo -1.54 -1.59 1.59; Mo 1.60 1.55 1.60; Mo 0.04 -3.08 0.04; Mo 0.01 0.00 -3.08; Mo -3.08 0.00 0.01; Mo 0.04 -0.03 3.08; Mo 3.09 -0.03 0.04; Mo 0.01 3.09 0.01"}, "the highest saddle, in r²SCAN": {"on a hop in which": "an atom of Mo moves 2.62 Å", "that atom's nearest atoms' distances, Å": {"Mo": [2.58, 2.58, 2.72, 2.72, 2.75, 3.12, 3.29, 3.3], "Ni": [2.61]}, "guest's nearest atoms' distances, Å": {"Mo": [2.61, 2.64, 2.68, 2.68, 2.74, 2.77, 2.8, 2.8, 2.99, 2.99, 3.03, 3.16, 3.16]}, "guest's Bader charge, e": -0.53, "guest's Bader volume, Å³": 13.6, "guest's moment, μB": 0.0, "relaxation volume, Å³": -10.8, "atoms around the guest (x y z from it, Å)": "Mo 0.56 -2.49 0.57; Mo 1.54 1.49 1.54; Mo 1.53 1.48 -1.62; Mo -1.62 1.48 1.53; Mo -1.63 1.48 -1.63; Mo -1.57 -1.67 -1.56; Mo 1.53 -1.64 -1.67; Mo -1.68 -1.64 1.53; Mo -0.02 -0.13 2.99; Mo 2.99 -0.13 -0.02; Mo -0.05 3.02 -0.05; Mo -0.06 -0.08 -3.16; Mo -3.16 -0.07 -0.06"}, "path": {"about": "Energies here are r²SCAN's with the quicker settings, over form A, which is the lowest with the final ones. These hops can be repeated without end, and each round advances the guest by 1.58 Å along [0 1 0] on average.", "forms": {"A": {"energy, eV": 0.0, "form": "The guest is on a site of Mo, 0.02 Å from its centre. Empty site: Mo (2.7 Å from the guest)."}, "B": {"energy, eV": 0.3, "form": "The guest is on a site of Mo, 0.03 Å from its centre. Empty site: Mo (3.2 Å from the guest)."}}, "hops": [{"from": "A", "to": "B", "in which": "an atom of Mo moves 2.62 Å", "top, eV": 1.22}, {"from": "B", "to": "A", "in which": "an atom of Mo moves 2.62 Å", "top, eV": 1.22}, {"from": "A", "to": "A", "in which": "the guest moves 2.77 Å", "top, eV": 0.77}]}, "run_times": ["r²SCAN relaxation of the perfect supercell, in our DFT code (108 atoms): 127 s on 16 vCPUs (AMD EPYC).", "r²SCAN single points at the full cutoff, on the fine mesh with a search for lower electronic states, and on the coarse mesh, in our DFT code, 4 runs (107 to 108 atoms): 536 to 1,272 s each on 32 vCPUs (AMD EPYC, Intel Xeon).", "single points in PBEsol, RPBE, optB86b-vdW, in our DFT code, 4 runs (107 to 108 atoms): 208 to 2,888 s each on 8 vCPUs (AMD EPYC).", "relaxations of a reference crystal or molecule in each functional, in our DFT code, 4 runs (1 atoms): 6 to 18 s each on 8 vCPUs (AMD EPYC).", "a search for forms and paths with the learned potential PET-OMat-S 1.0, which only proposes structures (107 atoms): 295 s on 8 vCPUs (AMD EPYC).", "a stretch of the search for the lowest path, which is many r²SCAN relaxations and elastic bands, in our DFT code, 3 runs (107 atoms): 1,354 to 3,279 s each on 16 vCPUs (AMD EPYC).", "r²SCAN single points at the full cutoff, on the fine mesh with a search for lower electronic states, and on the coarse mesh, in our DFT code, 2 runs (107 atoms): 1,497 to 2,658 s each on 16 vCPUs (AMD EPYC, Intel Xeon).", "a search for single sites' forms with the learned potential PET-OMat-S 1.0, which only proposes structures, 2 runs (107 to 108 atoms): 55 to 127 s each on 4 vCPUs (AMD EPYC).", "r²SCAN relaxations of one site, in our DFT code, 2 runs (107 to 108 atoms): 197 to 355 s each on 8 vCPUs (AMD EPYC)."]}